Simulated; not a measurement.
{"formula": "ZrSeS", "space_group": "P3m1", "property": "relaxed structure and ground state", "method": {"name": "SCAN", "program": "VASP 6.6.1", "in_general": "The crystal is relaxed with density functional theory in VASP, a plane-wave PAW code, using SCAN, a meta-GGA functional, with spin. DFT starts from a learned potential's guess (PET-MAD or PET-OMat) where that lies near the starting structure, and from the starting structure too where the guess goes far. A few collinear magnetic orders are tried wherever a moment survives, and the relaxation keeps the starting symmetry unless such an order lowers it. All this is at 0 K, for perfectly ordered crystals, without zero-point energy, spin–orbit coupling, a Hubbard U or long-range dispersion forces. VASP gives the energies, forces and stresses, and our own optimiser moves the atoms and the cell, with the stress corrected for the finite cutoff.", "caveats": ["Real crystals have S and Se mixed at random. This is an ordered model, with S on one side of each layer and Se on the other."]}, "values": {"volume_Å3_per_atom": 25.02, "density_g_per_cm3": 4.48, "formation_energy_eV_per_atom": -1.665, "band_gap_eV": 0.98, "least_direct_gap_eV": 1.57, "magnetic_order": "none"}, "structure": {"cell": {"a": 3.746, "c": 6.176}, "sites": [["Zr", "1a", 0, 0, 0], ["Se", "1b", "1/3", "2/3", 0.2615], ["S", "1c", "2/3", "1/3", 0.7767]], "relaxed_in": "SCAN", "starting_structure": "a calculated one from the Materials Project", "before_relaxation": {"space_group": "P3m1", "cell": {"a": 3.75, "c": 6.235}, "sites": [["Zr", "1a", 0, 0, 0], ["Se", "1b", "1/3", "2/3", 0.2591], ["S", "1c", "2/3", "1/3", 0.7784]]}}, "notes_on_the_results": {"notes": ["Relaxed ZrSeS: space group P3m1, 3 atoms in the primitive cell, 25.02 Å³ per atom, 4.48 g/cm³", "Neighbours: Zr has 3 S at 2.57 Å and 3 Se at 2.70 Å [ZrS₃Se₃ octahedron]. Se has 3 Zr at 2.70 Å. S has 3 Zr at 2.57 Å. The shortest Zr–Zr distance is 3.75 Å.", "The strongest bonds, judged by their lengths, form layers, and the shortest contact between those is Se–S at 3.85 Å.", "Formation energy: −1.665 eV per atom, from ω-Zr (space group P6/mmm; SCAN puts this form 15 meV per atom lower than hcp Zr), trigonal Se (space group P3_121) and orthorhombic S₈ (space group Fddd).", "Magnetism: no moments survive from a start with parallel spins.", "Band gap (SCAN): 0.98 eV, indirect, from Γ to L. The least direct gap is 1.57 eV, at Γ."]}, "run_times": {"this_calculation": ["VASP, SCAN single point (3 atoms, 75 k-points, spin-polarised, light settings): 8.2 min on 4 vCPUs (AMD EPYC).", "The learned potential PET-OMat, finite-difference Hessian to precondition DFT's relaxation, 2 runs (3 atoms): 9 to 11 s each on 4 vCPUs (AMD EPYC).", "VASP, SCAN relaxation, 2 runs (3 atoms, 5 steps): 74 s (75 k-points) and 2.2 min (320 k-points) on 4 vCPUs (AMD EPYC).", "VASP, SCAN single point with band energies (3 atoms, 144 k-points, bands at 152 k-points): 98 s on 4 vCPUs (AMD EPYC).", "Together these used 54 vCPU-minutes."]}}